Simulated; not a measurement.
{"formula": "Ba2AgRhO6", "space_group": "I4/m", "property": "band gap", "method": {"name": "HSE06, without phonons or spin–orbit coupling", "program": "dft", "known_error": "In our tests HSE06 left no gap in two magnets that are measured to have one of about 1 eV or more."}, "notes": ["The calculation keeps the crystal's symmetry, so it could miss a gap that needs orbitals or charges to order, or atoms to pair.", "Spin–orbit coupling, which is left out, can open a gap in a partly filled 4d or 5d shell.", "The remaining notes are on the crystal's structure and ground state.", "Without a U, r²SCAN can turn an insulating oxide or halide with moments into a metal.", "r²SCAN can give a metal moments that are too large, or that the real one lacks, and can choose the wrong order."], "caution": "The crystal's structure or ground state is in some doubt; see the notes after the results.", "values": {"band_gap_eV": 0.0}, "structure": {"cell": {"a": 5.663, "c": 8.865}, "sites": [["Ag", "2a", 0, 0, 0], ["Ba", "4d", 0, 0.5, 0.25], ["Rh", "2b", 0, 0, 0.5], ["O", "4e", 0, 0, 0.284], ["O", "8h", 0.2123, 0.3085, 0]], "relaxed_in": "r²SCAN", "starting_structure": "a calculated one from the Alexandria database"}, "ground_state": {"method": "r²SCAN", "program": "dft", "energy_above_hull_meV_per_atom": 49, "band_gap_eV": 0.0, "magnetic_order": "ferromagnetic"}, "notes_on_the_results": {"notes": ["Neither spin has a gap at the Fermi level in HSE06.", "The remaining notes are on the crystal's structure and ground state.", "The crystal's relaxation began in space group C2/m with 10 atoms in the primitive cell, and ended within 0.03 Å of the higher symmetry of space group I4/m.", "The ground state leaves out spin–orbit coupling, which is strong on Rh, and can change or remove the moments, and with them the order and any gap."]}, "run_times": {"this_property": ["HSE06 single point with band energies, 2 runs (10 atoms, 5×5×5 k-mesh, bands at 18 k-points, spin-polarised): 76 to 92 s each on 16 vCPUs (AMD EPYC).", "PBEsol+U single point, 6 runs (10 atoms, 3×3×3 k-mesh, spin-polarised): 7 to 9 s each on 4 vCPUs (AMD EPYC), summing to 48 s.", "PBEsol+U search for the lowest filling of the orbitals (10 atoms, 3×3×3 k-mesh, spin-polarised, light settings): 30 s on 4 vCPUs (AMD EPYC).", "Together these used 50 vCPU-minutes."]}}